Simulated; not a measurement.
{"formula": "CaTe2F10", "space_group": "C2/c", "property": "Seebeck coefficient against doping and temperature", "of": {"carriers": "holes"}, "method": {"name": "Boltzmann equation at a constant relaxation time, on r²SCAN's bands with spin–orbit coupling and without rVV10", "program": "The DFT code and BoltzTraP2 26.3.1", "known_error": "In our only tests with gaps over 1 eV in r²SCAN, on three oxides and TiCoSb, whose gaps reach 2.2 eV, it fell short of all 14 measured coefficients, typically by a third."}, "notes": ["BoltzTraP2 interpolated the bands from 123 k-points that symmetry leaves distinct, and misses further points near the edges by about 2 meV.", "Each mass is that of one parabolic band with as many holes and the same conductivity or Seebeck coefficient.", "The values without an axis are for grains of all orientations side by side. In so low a symmetry the axes are the conductivity's principal ones, which are found anew at each doping and temperature.", "While one sign of carrier conducts, the coefficient depends on how the relaxation time changes with energy, and not on its length. The second set of values has scattering in proportion to the density of states, which in doped crystals missed measurements by more, nearly always falling short, and sometimes had the wrong sign.", "Doping only moves the Fermi level in the static crystal's bands, which is crude at 10²¹ per cm³. Phonon drag and polarons are left out, and whether the crystal can be so doped or so heated isn't calculated.", "The remaining notes are on the crystal's structure and ground state.", "The gap of a halide in r²SCAN+rVV10 is typically 25 to 35% too narrow, by our tests."], "caution": "Some of these results are doubtful; see the notes after them.", "values": {"net_doping_per_cm3": [1e+18, 1e+19, 1e+20, 1e+21], "seebeck_coefficient_microvolt_per_K": {"300 K": [700, 502, 306, 133], "600 K": [801, 602, 405, 216], "900 K": [847, 649, 451, 256]}, "seebeck_coefficient_with_scattering_by_density_of_states_microvolt_per_K": {"300 K": [633, 435, 240, 77], "600 K": [752, 554, 358, 180], "900 K": [831, 633, 436, 250]}, "seebeck_coefficient_by_axis_microvolt_per_K": {"best conducting": {"300 K": [704, 506, 311, 141], "600 K": [809, 611, 414, 225], "900 K": [849, 651, 452, 256]}, "second": {"300 K": [710, 512, 316, 144], "600 K": [806, 608, 411, 220], "900 K": [854, 656, 458, 263]}, "third": {"300 K": [672, 473, 276, 83], "600 K": [753, 555, 357, 165], "900 K": [813, 615, 417, 227]}}, "conductivity_over_relaxation_time_1e18_per_ohm_m_s": {"300 K": [0.0051, 0.051, 0.49, 3.8], "600 K": [0.0034, 0.034, 0.34, 3.1], "900 K": [0.0029, 0.029, 0.29, 2.7]}, "conductivity_over_relaxation_time_by_axis_1e18_per_ohm_m_s": {"best conducting": {"300 K": [0.0075, 0.075, 0.72, 5.8], "600 K": [0.0053, 0.053, 0.53, 4.9], "900 K": [0.0046, 0.046, 0.46, 4.4]}, "second": {"300 K": [0.005, 0.05, 0.48, 4.0], "600 K": [0.0035, 0.035, 0.35, 3.3], "900 K": [0.0031, 0.031, 0.31, 3.0]}, "third": {"300 K": [0.0029, 0.029, 0.27, 1.8], "600 K": [0.0014, 0.014, 0.13, 1.1], "900 K": [0.00096, 0.0095, 0.094, 0.84]}}, "fermi_level_below_the_valence_band_top_eV": {"300 K": [-0.15, -0.09, -0.03, 0.04], "600 K": [-0.37, -0.25, -0.13, 0.0], "900 K": [-0.6, -0.42, -0.24, -0.06]}, "conductivity_mass_in_electron_masses": {"300 K": [5.5, 5.5, 5.7, 7.3], "600 K": [8.3, 8.3, 8.4, 9.1], "900 K": [9.8, 9.8, 9.8, 10]}, "seebeck_mass_in_electron_masses": {"300 K": [5.0, 5.0, 5.0, 5.2], "600 K": [5.4, 5.4, 5.4, 5.5], "900 K": [5.2, 5.2, 5.1, 5.1]}, "highest_power_factor_over_relaxation_time_1e10_W_per_m_K2_s": {"300 K": 7.0, "600 K": 14, "900 K": 18}, "doping_at_that_power_factor_per_cm3": {"300 K": 6e+20, "600 K": 1e+21, "900 K": 1e+21}, "seebeck_coefficient_at_that_power_factor_microvolt_per_K": {"300 K": 166, "600 K": 216, "900 K": 256}, "gap_of_these_bands_eV": 5.73}, "structure": {"cell": {"a": 17.511, "b": 4.269, "c": 10.123, "beta": 111.02}, "sites": [["Ca", "4e", 0, 0.1287, 0.25], ["Te", "8f", 0.1538, 0.4985, 0.549], ["F", "8f", 0.0612, 0.227, 0.511], ["F", "8f", 0.0658, 0.3386, 0.8614], ["F", "8f", 0.0939, 0.3029, 0.1593], ["F", "8f", 0.1733, 0.167, 0.429], ["F", "8f", 0.1978, 0.2177, 0.706]], "relaxed_in": "r²SCAN+rVV10", "starting_structure": "a calculated one from the Open Quantum Materials Database"}, "ground_state": {"method": "r²SCAN+rVV10", "program": "dft", "energy_above_hull_meV_per_atom": 9, "magnetic_order": "none"}, "notes_on_the_results": {"notes": ["The holes are so heavy that they may hop rather than move in bands, which the calculation assumes.", "The bands have a gap of 5.73 eV, against a gap of 5.83 eV without spin–orbit coupling.", "Within 0.3 eV of their top, the valence bands have maxima at a point near k = (0.01, 0.39, 0) (2 valleys), at the zone-boundary point k = (0.5, 0.5, 0) (one valley, 0.09 eV lower), at the zone-boundary point k = (0.5, 0.5, −0.5) (2 valleys, 0.18 eV lower) and at a point near k = (0, 0.5, 0.5) (2 valleys, 0.22 eV lower). Here k is in the reciprocal axes of the conventional cell. Valleys with a barrier of under 15 meV between them count as one.", "The highest power factor is sought among the dopings of 10¹⁷ to 10²¹ per cm³ that give the coefficient the carriers' own sign, and leave the Fermi level within 0.5 eV of the gap. At 600 and 900 K it is still rising at one of those limits.", "The remaining notes are on the crystal's structure and ground state.", "The crystal's relaxation moved far from the starting structure."]}, "run_times": {"this_property": ["r²SCAN single point (26 atoms, 36 k-points): 12 s on 4 vCPUs (AMD EPYC).", "r²SCAN single point (26 atoms, 108 k-points): 12 s on 16 vCPUs (AMD EPYC).", "r²SCAN single point with band energies, 3 runs (26 atoms, 36 k-points): from 6 s (bands at 15 k-points) to 14 s (bands at 65 k-points) on 16 vCPUs (AMD EPYC), summing to 29 s.", "r²SCAN+SOC single point with band energies, 3 runs (26 atoms, 36 k-points): from 25 s (bands at 5 k-points) to 91 s (bands at 123 k-points) on 16 vCPUs (Intel Xeon), summing to 2.8 min.", "BoltzTraP2, band interpolation and Boltzmann transport (26 atoms, 10 bands, 123 irreducible k-points): 4 s on 4 vCPUs (Intel Xeon).", "BoltzTraP2, band interpolation and search for valleys (26 atoms, 10 bands, 123 irreducible k-points): 2 s on 4 vCPUs (Intel Xeon).", "Together these used 56 vCPU-minutes."]}}